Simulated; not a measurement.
{"formula": "Rb5I4Cl", "space_group": "Immm", "property": "band gap", "method": {"name": "HSE06, without phonons or spin–orbit coupling, but for the values that name the coupling", "program": "our DFT code"}, "notes": ["The change that spin–orbit coupling makes to the gap is from HSE06 made self-consistent with it."], "structure": {"cell": {"a": 5.029, "b": 7.187, "c": 25.373}, "sites": [["Rb", "2a", 0, 0, 0], ["Rb", "4i", 0, 0, 0.2037], ["Rb", "4i", 0, 0, 0.413], ["I", "4j", 0.5, 0, 0.1003], ["I", "4j", 0.5, 0, 0.3072], ["Cl", "2d", 0.5, 0, 0.5]], "relaxed_in": "r²SCAN+rVV10", "starting_structure": "a calculated one from the Alexandria database"}, "values": {"band_gap_eV": 4.9, "gap_type": "direct", "valence_top_at": "Γ", "conduction_bottom_at": "Γ", "least_direct_gap_eV": 4.9, "band_gap_with_spin_orbit_eV": 4.59, "least_direct_gap_with_spin_orbit_eV": 4.59}, "ground_state": {"method": "r²SCAN+rVV10", "program": "our DFT code", "energy_above_hull_meV_per_atom": 15, "band_gap_eV": 4.38, "band_gap_with_spin_orbit_eV": 4.09, "magnetic_order": "none"}, "repeats": [{"of": "relaxation and ground state", "report": ["VASP relaxed Rb₅I₄Cl again in r²SCAN+rVV10, from our DFT code's structure but with its own starting spins, with VASP's own PAW files and energies of the elements. Our DFT code's values are in brackets.", "It has space group Immm, with a = 5.038 Å (5.029 Å), b = 7.201 Å (7.187 Å), c = 25.419 Å (25.373 Å), and no atom shifted by more than 0.002 Å within the cell.", "Formation energy: −1.807 eV per atom (−1.809).", "Volume: 46.11 Å³ per atom (45.85).", "Gap in HSE06: 4.86 eV (4.90).", "Gap in r²SCAN+rVV10: 4.36 eV (4.38).", "For the gap, VASP ran HSE06 on a coarse k-mesh. Its gap is corrected by the change in our DFT code's from that mesh to the ground state's, which is under 0.01 eV."], "run_times": {"this_calculation": ["The learned potential PET-OMat, finite-difference Hessian to precondition DFT's relaxation, 2 runs (10 atoms): 8 to 10 s each on 4 vCPUs (AMD EPYC).", "Our DFT code, HSE06 single point with band energies (10 atoms, 9 k-points, bands at 1 k-point): 18 s on 16 vCPUs (Intel Xeon)."]}}], "notes_on_the_results": {"on_the_method": {"known_error": "In our tests on ten ionic halides to which it gave 4 to 6 eV, HSE06 was 1.1 to 2.6 eV narrower than the measured band gap."}}, "run_times": {"this_property": ["Our DFT code, HSE06 single point with band energies (10 atoms, 15 k-points, bands at 5 k-points): 10 s on 16 vCPUs (AMD EPYC).", "Our DFT code, HSE06 single point (10 atoms, 15 k-points): 11 s on 16 vCPUs (AMD EPYC).", "Our DFT code, HSE06+SOC single point (10 atoms, 15 k-points): 72 s on 16 vCPUs (Intel Xeon).", "Together these used 25 vCPU-minutes."]}}